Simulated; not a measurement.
{"formula": "KBiO2", "space_group": "C2/c", "property": "electronic permittivity and Born charges", "method": {"name": "HSE06 perturbation theory, with the ions held, on the structure from r²SCAN", "program": "dft", "known_error": "In our tests of HSE06 on 19 crystals without moments, the electronic permittivity was typically 2% from the measured one, and at worst 35% too low."}, "notes": ["The indices and the reflectance, at normal incidence, hold well below the gap and above the vibrations, and the polarisability is by Clausius and Mossotti's relation. A single permittivity is a mean over directions, and the single index and the reflectance follow from the mean electronic permittivity. The principal indices are listed lowest first, and the birefringence is their spread.", "Tensors have x along a and y in the plane of a and b, and a Born tensor is that of the atom at its site's listed position, with a row for each direction of the field.", "The structure's stability wasn't tested in HSE06.", "The values leave out spin–orbit coupling."], "caution": "Some of these results are doubtful; see the notes after them.", "values": {"electronic_permittivity": 3.77, "refractive_index": 1.94, "principal_refractive_indices": [1.832, 1.854, 2.123], "birefringence": 0.291, "reflectance_below_the_gap": 0.102, "electronic_polarisability_Å3_per_formula_unit": 8.76, "electronic_permittivity_tensor": [[3.77, 0, 0.55], [0, 3.44, 0], [0.55, 0, 4.09]], "born_charges_e": [{"site": "K", "mean": 1.25, "tensor": [[1.24, 0, -0.13], [0, 1.23, 0], [-0.12, 0, 1.27]]}, {"site": "Bi", "mean": 3.08, "tensor": [[3.03, 0, 1.3], [0, 2.11, 0], [1.31, 0, 4.1]]}, {"site": "O", "mean": -2.16, "tensor": [[-2.14, 1.09, -0.58], [0.59, -1.67, 0.13], [-0.59, 0.7, -2.68]]}]}, "structure": {"cell": {"a": 7.855, "b": 7.963, "c": 6.602, "beta": 132.21}, "sites": [["K", "4e", 0, 0.1195, 0.25], ["Bi", "4e", 0, 0.6449, 0.25], ["O", "8f", 0.2167, 0.1854, 0.7768]], "relaxed_in": "r²SCAN", "starting_structure": "a measured one from the Crystallography Open Database"}, "ground_state": {"method": "r²SCAN", "program": "dft", "energy_above_hull_meV_per_atom": 0, "magnetic_order": "none"}, "notes_on_the_results": {"notes": ["Those differ slightly, which adds to the error of any difference between the runs, and can by itself fail a check.", "The field's k-mesh was a little too coarse. So HSE06's response is corrected by two thirds of the change that r²SCAN shows from that mesh to a converged one, since HSE06's electronic permittivity changed by about that share in our tests. Uncorrected, the mean electronic permittivity is 3.73.", "The remaining notes are on the crystal's structure and ground state.", "Its cell's c ends 11% longer than in the measured structure from which it began, which is beyond the usual error.", "Without spin–orbit coupling, a wide gap in r²SCAN of an oxide of Bi is typically within about 10% of the measured edge of absorption."]}, "run_times": {"this_property": ["HSE06 single point (8 atoms, 32 k-points): 8 s on 16 vCPUs (AMD EPYC).", "HSE06 DFPT permittivity and Born charges with their ground state (8 atoms, 32 k-points): 6.2 min on 16 vCPUs (AMD EPYC).", "r²SCAN DFPT permittivity and Born charges with their ground state (8 atoms, 32 k-points): 75 s on 4 vCPUs (AMD EPYC).", "r²SCAN DFPT permittivity and Born charges with their ground state (8 atoms, 100 k-points, further k-points of its own for the field's response): 17 s on 16 vCPUs (AMD EPYC).", "Together these used 1.9 vCPU-hours."]}}